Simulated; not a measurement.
{"formula": "Sr2Cu3GaSn4", "space_group": "P-4m2", "property": "Mössbauer parameters", "of": {"nucleus": "119Sn"}, "method": {"name": "r²SCAN", "program": "dft", "known_error": "In our tests its isomer shifts missed 27 measured ones by 0.12 mm/s on average, and its splittings were typically a quarter off, and too large for tin(II)."}, "notes": ["The parameters are for atoms at rest. Velocities are for the γ ray of 23.87 keV. The splitting has the sign of eQVzz, for the excited level's tabulated quadrupole moment Q of −132 mb (Stone, IAEA, INDC(NDS)-0833, 2021). A site's number counts its element's sites in the structure's order.", "The isomer shift is against CaSnO₃ or SnO₂, from the density at the nucleus by a straight line that is fitted to the measured shifts of 27 sites. How well it ranks similar crystals hasn't been tested.", "Spin–orbit coupling is left out, which can move the gradients at and beside Sn. In our tests it moved some heavy elements' by next to nothing, and Bi's in Bi₂Se₃ by over half."], "values": {"sites": {"Sn1": {"isomer_shift_mm_per_s": 2.03, "quadrupole_splitting_mm_per_s": 1.43, "Vzz_1e21_V_per_m2": -17.3, "asymmetry": 0, "Vzz_axis": "along c"}, "Sn2": {"isomer_shift_mm_per_s": 2.03, "quadrupole_splitting_mm_per_s": 1.49, "Vzz_1e21_V_per_m2": -18.0, "asymmetry": 0, "Vzz_axis": "along c"}, "Sn3": {"isomer_shift_mm_per_s": 1.84, "quadrupole_splitting_mm_per_s": -0.73, "Vzz_1e21_V_per_m2": 8.67, "asymmetry": 0.27, "Vzz_axis": "at right angles to c"}}, "mean_isomer_shift_mm_per_s": 1.93}, "structure": {"cell": {"a": 4.506, "c": 11.193}, "sites": [["Sr", "2g", 0, 0.5, 0.249], ["Cu", "1a", 0, 0, 0], ["Cu", "2g", 0, 0.5, 0.6322], ["Ga", "1b", 0.5, 0.5, 0], ["Sn", "1c", 0.5, 0.5, 0.5], ["Sn", "1d", 0, 0, 0.5], ["Sn", "2g", 0, 0.5, 0.8627]], "relaxed_in": "r²SCAN", "starting_structure": "a calculated one from the Alexandria database"}, "ground_state": {"method": "r²SCAN", "program": "dft", "energy_above_hull_meV_per_atom": 34, "magnetic_order": "none"}, "notes_on_the_results": {"notes": ["By Löwdin's projections, Sn1's valence shell holds 1.46 s and 2.93 p electrons, of which the p orbital along the axis of Vzz holds 1.16 electrons, and the two across it 0.88 each on average; Sn2's valence shell holds 1.46 s and 2.92 p electrons, of which the p orbital along the axis of Vzz holds 1.17 electrons, and the two across it 0.88 each on average; Sn3's valence shell holds 1.30 s and 3.04 p electrons, of which the p orbital along the axis of Vzz holds 0.88 electrons, and the two across it 1.08 each on average. These counts move charge from anions to cations, so they compare only between sites with like neighbours, and to about 0.03 electron. In our tests such counts followed large changes of a gradient, but not always those of about 10%. In a few test crystals an s electron was worth about +3.6 mm/s of shift, and a p electron −0.4."]}, "run_times": {"this_property": ["r²SCAN single point with electric field gradients (10 atoms, 1,620 k-points): 31 s on 16 vCPUs (AMD EPYC).", "r²SCAN single point with electric field gradients (10 atoms, 784 k-points): 60 s on 4 vCPUs (AMD EPYC).", "r²SCAN single point (10 atoms, 384 k-points): 49 s on 4 vCPUs (AMD EPYC).", "Together these used 16 vCPU-minutes."]}}